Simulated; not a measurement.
{"title": "H* + H* → H₂(g), at the two atoms of one dimer (Si–H and Si–H) on Si(001)-2×1, strained by +3.0% in its plane", "sort": "recombinative desorption", "process": "epitaxy on Si from the vapour, or its doping, pretreatment or contamination", "equation": "H* + H* → H₂(g)", "surface": "Si(001)-2×1, strained by +3.0% in its plane: rows of dimers, eight to a cell. It is clean but for the reacting site. The site is the two atoms of one dimer (Si and Si), which each bear H. In the equation, * marks a group on the surface.", "series": [{"series": "recombinative desorption, as the strain changes (reaction: H* + H* → H₂(g); crystal: Si; face: (001)-2×1; cover of the other sites: none; at the two atoms of one dimer (Si–H and Si–H))", "what_changes": "the strain", "here": "strained by +3.0% in its plane"}, {"series": "recombinative desorption, as the reaction changes (crystal: Si; face: (001)-2×1; cover of the other sites: none; site: the two atoms of one dimer; strain: strained by +3.0% in its plane)", "what_changes": "the reaction", "here": "H* + H* → H₂(g), at the two atoms of one dimer (Si–H and Si–H)"}, {"series": "recombinative desorption, as the cover of the other sites changes (reaction: H* + H* → H₂(g); crystal: Si; face: (001)-2×1; strain: strained by +3.0% in its plane; at the two atoms of one dimer (Si–H and Si–H))", "what_changes": "the cover of the other sites", "here": "none"}, {"series": "recombinative desorption, as the site changes (reaction: H* + H* → H₂(g); crystal: Si; face: (001)-2×1; cover of the other sites: none; strain: strained by +3.0% in its plane)", "what_changes": "the site", "here": "at the two atoms of one dimer (Si–H and Si–H)"}], "method": {"slab": "The slab has 7 atomic layers, and was built, before its strain, at the bulk's r²SCAN+rVV10 lattice constants. Its lowest two layers are held, as is the underside's ending of H. The top's reconstruction and cover were chosen, and weren't tested against others. For this record DFT relaxed all but the 64 held atoms of the slab's 146 (Si₁₁₂H₃₄), in a periodic cell of 15.84 by 15.84 Å at 90° (2.51 nm²) that is 27.5 Å high.", "dft": "Plane-wave PAW DFT in our DFT code, with a cutoff of 510 eV (around which the plane waves fade out), the single k-point (0.25, 0.25), Gaussian smearing of 0.02 eV and a dipole correction. Each gas is one molecule in a box, at the same cutoff. Structures were converged on r²SCAN+rVV10's own forces, to 0.03 eV/Å unless a doubt says otherwise, by our optimiser, in which a learned potential only chooses the next point. Each energy is then a single point with a search for lower electronic states, magnetic ones included. The values in HSE06-D3(BJ), rev-vdW-DF2 and RPBE are such single points on r²SCAN+rVV10's structures, and not those methods' own minima or saddles. RPBE has no dispersion term, so can put a state that dispersion binds, as it does a large adsorbed molecule, far too high.", "search": "Paths were searched with the potential PET-MAD (PET-MAD-S 1.6, learned from r²SCAN without spin), with D3(BJ) added. From 3 choices of reacting atoms it relaxed 96 poses with the bonds half made, tried to climb from 3 of them to saddles, and drove the bonds from 10 other starts, and found 13 paths, repeats included. 3 of the lowest paths were then tried in DFT. The record gives one that runs downhill from the gas if there is one, and otherwise the lowest, preferring those without side reactions. Each saddle has a negative curvature in DFT, and was followed down on both sides. A lower path, or another reaction altogether, may exist.", "zero_point_terms": "They are harmonic, from the vibrations of 8 atoms at and around the reacting bonds, with all the others held. Each is for r²SCAN+rVV10's own states, and needn't suit a method whose value is between others."}, "known_errors": ["This sort of step missed our check against measurements. Against 6 measured barriers to the desorption of H₂ from Si, Ge and diamond, and of HCl and HBr from Ge, with zero-point terms added and the lowest of our mechanisms for each, r²SCAN+rVV10 was off by 0.33 eV on average (15% of their mean size), and too high in 4. On the same structures the error was 0.34 eV (15%) in HSE06-D3(BJ), 0.43 eV (19%) in rev-vdW-DF2, 0.49 eV (21%) in RPBE. Of 8 differences over 0.3 eV between those cases, r²SCAN+rVV10 had the right sign in 8, and was off by 0.63 eV (39%) on average. Most of the references rest on desorption peaks with an assumed prefactor, and are uncertain by about 15%. The largest misses, on diamond, are each for one mechanism. ", "In 94 random steps of this kind, a second search with two to four times the tries found a path more than 0.1 eV lower, or one with no barrier, in 6, where barriers averaged 1.0 eV. Six slower ones hadn't ended, and neither search can find a mechanism that wasn't among its routes.", "On our structures, mostly of non-metals, VASP's single points repeated 133 of r²SCAN+rVV10's barriers to 0.008 eV on average (1% of their mean size), and 159 reaction energies to 0.012 eV (1%). A finer k-mesh moved such values by under 0.01 eV on average (under 1%), and by 0.17 eV at most.", "Energies are electronic ones, extrapolated to no smearing, with no zero-point, thermal or entropy terms and no spin–orbit coupling. They hold for this slab and coverage, and the slab's size wasn't varied for this case."], "reacting_bonds": {"site_and_mechanism": "the two groups join and leave", "bonds_to_form": ["H145–H146"], "bonds_to_break": ["Si11–H145", "Si12–H146"]}, "outcome": "One saddle was found on the path.", "values": [{"quantity": "barrier", "definition": "The energy of the saddle less that of the surface before the step.", "eV": {"r²SCAN+rVV10": 2.49, "HSE06-D3(BJ)": 2.46, "rev-vdW-DF2": 2.33, "RPBE": 2.33}, "agreement": "The slab's 3 methods with dispersion span 0.16 eV, or 6% of r²SCAN+rVV10's value.", "zero_point_term_to_add_eV": {"r²SCAN+rVV10": -0.11}}, {"quantity": "reverse barrier", "definition": "The energy of the saddle less that of the path's end.", "eV": {"r²SCAN+rVV10": 0.37, "HSE06-D3(BJ)": 0.43, "rev-vdW-DF2": 0.49, "RPBE": 0.55}, "agreement": "The slab's 3 methods with dispersion span 0.12 eV, or 32% of r²SCAN+rVV10's value.", "zero_point_term_to_add_eV": {"r²SCAN+rVV10": 0.01}}, {"quantity": "reaction energy", "definition": "The energy of the products apart less that of the surface before the step. It's negative where the step releases energy. The surface after is the lowest of 3 relaxed forms.", "eV": {"r²SCAN+rVV10": 2.17, "HSE06-D3(BJ)": 2.11, "rev-vdW-DF2": 1.9, "RPBE": 1.77}, "agreement": "The slab's 3 methods with dispersion agree on the sign, and span 0.27 eV, or 12% of r²SCAN+rVV10's value. RPBE, without dispersion, has the same sign as r²SCAN+rVV10.", "zero_point_term_to_add_eV": {"r²SCAN+rVV10": -0.16}}, {"quantity": "reaction energy before anything leaves", "definition": "The energy of the path's end less that of the surface before the step.", "eV": {"r²SCAN+rVV10": 2.12, "HSE06-D3(BJ)": 2.03, "rev-vdW-DF2": 1.84, "RPBE": 1.78}, "agreement": "The slab's 3 methods with dispersion agree on the sign, and span 0.28 eV, or 13% of r²SCAN+rVV10's value. RPBE, without dispersion, has the same sign as r²SCAN+rVV10.", "zero_point_term_to_add_eV": {"r²SCAN+rVV10": -0.11}}, {"quantity": "desorption energy of what leaves", "definition": "The energy of the products apart less that of the path's end. It includes the surface's relaxation afterwards, and no barrier to it was searched for.", "eV": {"r²SCAN+rVV10": 0.05, "HSE06-D3(BJ)": 0.08, "rev-vdW-DF2": 0.06, "RPBE": -0.01}, "agreement": "The slab's 3 methods with dispersion agree on the sign, and span 0.03 eV.", "zero_point_term_to_add_eV": {"r²SCAN+rVV10": -0.05}}], "rate_constants": {"about": "log₁₀ of rates in s⁻¹ over one saddle at one site, by harmonic transition-state theory. Each takes its method's energies, and r²SCAN+rVV10's quantum vibrations of the atoms that the zero-point terms cover, with those under 50 cm⁻¹ raised to that. The spread is that of the methods with dispersion. It isn't the whole error, since tunnelling, other paths, anharmonic motion and the other atoms' entropy are left out. None is given where a barrier is too low for the theory, or from a molecule that the method binds by under 3kT. They haven't been checked against measurements, and aren't rates of growth or etching.", "tables": [{"of": "From the surface before the step over the saddle.", "rates": [{"celsius": 400, "log10_per_second": {"r²SCAN+rVV10": -4.6, "HSE06-D3(BJ)": -4.4, "rev-vdW-DF2": -3.4, "RPBE": -3.4}, "spread_in_decades": 1.2}, {"celsius": 600, "log10_per_second": {"r²SCAN+rVV10": -0.5, "HSE06-D3(BJ)": -0.3, "rev-vdW-DF2": 0.5, "RPBE": 0.5}, "spread_in_decades": 1.0}, {"celsius": 800, "log10_per_second": {"r²SCAN+rVV10": 2.2, "HSE06-D3(BJ)": 2.3, "rev-vdW-DF2": 2.9, "RPBE": 2.9}, "spread_in_decades": 0.7}, {"celsius": 1000, "log10_per_second": {"r²SCAN+rVV10": 4.0, "HSE06-D3(BJ)": 4.1, "rev-vdW-DF2": 4.6, "RPBE": 4.6}, "spread_in_decades": 0.6}]}]}, "states": {"about": "All of these are r²SCAN+rVV10's, unless a key names another method. An atom's number is its place in the cell, and a bonded neighbour is any atom within about 1.3 times the sum of the covalent radii, which at a saddle can be a mere contact. Energies count from the surface before the step, with any arriving gas far away. An imaginary wavenumber is from DFT's curvature along a direction that the optimiser's model gave, so its size is a lower limit. Stiff vibrations are the harmonic ones above 1300 cm⁻¹, of the atoms around the reacting bonds alone. Bader's charges are left out where their basins were doubtful, and on a slab with covalent bonds between like atoms, where their signs can mislead. Löwdin's are on another scale, and are too positive by the electrons that their orbitals miss, as their mean shows. A slab's gap and edges are those of the whole thin slab at its k-points, surface states and underside included, so they aren't the material's own. Those points omit Γ, so they can overstate even the slab's gap, and serve only to compare states. Where a molecule has no bound empty level, its LUMO is a state of its box. The dipole is the whole cell's, and is positive where its positive end is on top.", "in_order": [{"state": "the surface before the step", "is": "a minimum", "energy_eV": 0.0, "lengths_Å": {"H145–H146": 3.42, "Si11–H145": 1.49, "Si12–H146": 1.49}, "stiff_vibrations_per_cm": [2160, 2169], "bonded_neighbours_Å": {"Si11": "H145 1.49, Si23 2.39, Si27 2.39, Si12 2.41", "Si12": "H146 1.49, Si28 2.38, Si24 2.38, Si11 2.41", "H145": "Si11 1.49", "H146": "Si12 1.49"}, "loewdin_charges_e": {"Si11": 0.15, "Si12": 0.17, "H145": -0.03, "H146": -0.04, "mean of all atoms": 0.04}, "gap_eV": {"r²SCAN+rVV10": 0.33, "HSE06-D3(BJ)": 0.69}, "band_edges_from_the_vacuum_eV": {"r²SCAN+rVV10": {"highest_filled": -5.16, "lowest_empty": -4.83}, "HSE06-D3(BJ)": {"highest_filled": -5.32, "lowest_empty": -4.63}}, "dipole_e_Å": -0.26}, {"state": "the path's start", "is": "a minimum", "energy_eV": 0.0, "lengths_Å": {"H145–H146": 3.42, "Si11–H145": 1.49, "Si12–H146": 1.49}}, {"state": "the saddle", "is": "a saddle", "energy_eV": 2.49, "lengths_Å": {"H145–H146": 0.96, "Si11–H145": 1.68, "Si12–H146": 2.07}, "angles_deg": {"Si11–H145–H146": 79, "Si12–H146–H145": 148}, "imaginary_wavenumber_per_cm": 782, "stiff_vibrations_per_cm": [1378, 1898], "bonded_neighbours_Å": {"Si11": "H145 1.68, H146 1.76, Si23 2.39, Si27 2.39, Si12 2.44", "Si12": "Si28 2.41, Si24 2.41, Si11 2.44", "H145": "H146 0.96, Si11 1.68", "H146": "H145 0.96, Si11 1.76"}, "loewdin_charges_e": {"Si11": 0.24, "Si12": -0.17, "H145": 0.06, "H146": 0.15, "mean of all atoms": 0.04}, "gap_eV": {"r²SCAN+rVV10": 0.33, "HSE06-D3(BJ)": 0.68}, "dipole_e_Å": -0.23}, {"state": "the path's end", "is": "a minimum", "energy_eV": 2.12, "lengths_Å": {"H145–H146": 0.74, "Si11–H145": 3.22, "Si12–H146": 4.06}, "stiff_vibrations_per_cm": [4378], "bonded_neighbours_Å": {"Si11": "Si12 2.33, Si27 2.36, Si23 2.37", "Si12": "Si11 2.33, Si28 2.40, Si24 2.40", "H145": "H146 0.74", "H146": "H145 0.74"}, "loewdin_charges_e": {"Si11": 0.23, "Si12": -0.13, "H145": 0.04, "H146": 0.04, "mean of all atoms": 0.04}, "gap_eV": {"r²SCAN+rVV10": 0.28, "HSE06-D3(BJ)": 0.64}, "dipole_e_Å": -0.31}, {"state": "the surface after the step", "is": "a minimum", "bonded_neighbours_Å": {"Si11": "Si12 2.32, Si23 2.39, Si27 2.39", "Si12": "Si11 2.32, Si24 2.37, Si28 2.37"}, "loewdin_charges_e": {"Si11": -0.12, "Si12": 0.22, "mean of all atoms": 0.04}, "gap_eV": {"r²SCAN+rVV10": 0.28, "HSE06-D3(BJ)": 0.63}, "band_edges_from_the_vacuum_eV": {"r²SCAN+rVV10": {"highest_filled": -5.18, "lowest_empty": -4.91}, "HSE06-D3(BJ)": {"highest_filled": -5.34, "lowest_empty": -4.71}}, "dipole_e_Å": -0.33}, {"state": "the leaving gas", "is": "a molecule of H₂", "lengths_Å": {"H145–H146": 0.74}, "stiff_vibrations_per_cm": [4430], "bonded_neighbours_Å": {"H145": "H146 0.74", "H146": "H145 0.74"}, "loewdin_charges_e": {"H145": 0.04, "H146": 0.04, "mean of all atoms": 0.04}, "homo_lumo_gap_eV": {"r²SCAN+rVV10": 10.91, "HSE06-D3(BJ)": 11.49}}]}, "structures": {"about": "Positions in Å of the reacting groups and the atoms that hold them, with the vacuum along +z. The slab is periodic in its plane, so two bonded atoms may be printed a cell apart. The minima and saddles are r²SCAN+rVV10's.", "the path's start": "Si11 8.63 7.92 14.77; Si12 11.05 7.92 14.80; Si23 8.05 5.91 13.62; Si24 11.75 5.99 13.59; Si27 8.05 9.93 13.62; Si28 11.75 9.85 13.59; H145 8.16 7.92 16.19; H146 11.58 7.92 16.20", "the saddle": "Si11 8.80 7.92 14.46; Si12 11.18 7.92 15.01; Si23 8.05 5.82 13.59; Si24 11.75 6.03 13.63; Si27 8.05 10.01 13.59; Si28 11.75 9.81 13.63; H145 8.47 7.92 16.11; H146 9.43 7.92 16.11", "the path's end": "Si11 8.93 7.92 14.34; Si12 11.16 7.92 15.01; Si23 8.05 5.85 13.62; Si24 11.75 6.04 13.63; Si27 8.05 9.99 13.62; Si28 11.75 9.80 13.63; H145 7.08 7.87 16.97; H146 7.77 7.88 17.24"}, "run_times": ["relaxations with the learned potential PET-MAD and D3(BJ) (146 atoms): 38 s on 8 vCPUs (Intel Xeon).", "r²SCAN+rVV10 relaxation in our DFT code, with the learned potential PET-MAD choosing the steps, 6 runs (144 to 146 atoms): 83 to 146 s each on 16 vCPUs (AMD EPYC, Intel Xeon).", "r²SCAN+rVV10 single point in our DFT code, with a search for lower electronic states, 10 runs (144 to 146 atoms): 247 to 559 s each on 16 vCPUs (AMD EPYC, Intel Xeon).", "search for the step's paths with the learned potential PET-MAD and D3(BJ) (146 atoms): 1,021 s on 16 vCPUs (AMD EPYC).", "r²SCAN+rVV10 search for saddles and their ends in our DFT code, with the learned potential PET-MAD choosing the steps (146 atoms): 3,274 s on 16 vCPUs (AMD EPYC).", "r²SCAN+rVV10 relaxation of a molecule in our DFT code, with the learned potential PET-MAD choosing the steps (2 atoms): 26 s on 8 vCPUs (AMD EPYC).", "r²SCAN+rVV10 single point of a molecule in our DFT code, with a search for lower electronic states (2 atoms): 23 s on 8 vCPUs (AMD EPYC).", "rev-vdW-DF2 single point of a molecule in our DFT code, with a search for lower electronic states (2 atoms): 9 s on 8 vCPUs (AMD EPYC).", "RPBE single point of a molecule in our DFT code, with a search for lower electronic states (2 atoms): 5 s on 8 vCPUs (AMD EPYC).", "HSE06-D3(BJ) single point of a molecule in our DFT code, with a search for lower electronic states (2 atoms): 8 s on 8 vCPUs (AMD EPYC).", "rev-vdW-DF2 single point in our DFT code, with a search for lower electronic states (146 atoms): 228 s on 16 vCPUs (AMD EPYC).", "RPBE single point in our DFT code, with a search for lower electronic states (146 atoms): 106 s on 16 vCPUs (AMD EPYC).", "HSE06-D3(BJ) single point in our DFT code, with a search for lower electronic states (146 atoms): 27 s on one H200.", "rev-vdW-DF2 single points on 3 structures in our DFT code, with a search for lower electronic states (146 atoms): 472 s on 16 vCPUs (AMD EPYC).", "RPBE single points on 3 structures in our DFT code, with a search for lower electronic states (146 atoms): 431 s on 16 vCPUs (AMD EPYC).", "HSE06-D3(BJ) single points on 3 structures in our DFT code, with a search for lower electronic states (146 atoms): 58 s on one H200.", "r²SCAN+rVV10 force constants by finite differences in our DFT code, 4 runs (144 to 146 atoms): 563 to 1,761 s each on 16 vCPUs (AMD EPYC, Intel Xeon).", "r²SCAN+rVV10 force constants by finite differences in our DFT code (2 atoms): 20 s on 8 vCPUs (AMD EPYC)."]}